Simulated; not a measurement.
{"material": "amorphous SiO₂/largely crystalline HfO₂ with an oxide layer of 75% Zr and 25% Ce", "family": "dipole layers between amorphous silica and largely crystalline hafnia", "design": {"dopant": "Ce", "codopant": "Zr", "share": 75}, "added_cations_1e14_per_cm2": {"Ce": 1.81, "Zr": 5.44}, "method": "Learned potentials made this structure. NEP89 quenched the two films, and PET-MAD relaxed them, and then, with every mass set to 25 u, melted the middle of the stack at 5000 K, held it at 3200 K for 4.5 ps, cooled it to 1400 K in 9 ps and then to 100 K, and relaxed it. r²SCAN at 500 eV (PAW, Γ point, dipole correction) then relaxed it for up to 12 steps, towards 0.12 eV/Å. Atoms tagged 0 stayed where the potentials put them, and those tagged 2 moved as one body. The undoped stacks' and crystalline oxides' values were calculated beforehand in the DFT code, with the same PAW files. A threshold shift is the vacuum step of a blank, which is the same stack with a layer of HfO₂, less this stack's.", "check_against_measurements": "This method missed its check: for six elements, differences between mean shifts were 0.32 V off, where 0.25 was allowed and predicting no change gives 0.44. That supports a large change's direction, and not its size. The other quantities are unchecked. No measured shift was compared for Ce. No measured shift was compared for Zr.", "limits": "There is no silicon channel, gate metal or fixed charge, and the layer was put at the interface by hand. The potentials have no explicit long-range electrostatics. PET-MAD's energies favour large dipoles more than r²SCAN's do, so it probably exaggerates differences between layers. The slab's free faces can set its gap. The melt's height is fixed by an assumed volume for each oxide, which the added thickness mostly repeats.", "note": "This is one small glass. Its step scatters from glass to glass by 0.6 to 1.2 V, depending on the layer, so only the mean of many is a prediction. A state's shares are as the DFT code divides it among the atoms, and another division would give other shares.", "zero_of_the_shifts": "The blank only adds HfO₂ to HfO₂, which should shift nothing, yet its vacuum step lies 0.26 ± 0.05 V from that of the stack with no layer, for an unknown cause. So the zero of these shifts is unsure by about that much, and those from the blank were mostly more negative than the measured ones.", "threshold_shift_of_all_cells_V": {"mean": -0.289, "standard_error": 0.06, "cells": 124, "mean_from_the_stack_with_no_layer": -0.02}, "r2SCAN": {"vacuum_step_hafnia_less_silica_eV": -1.646, "slab_gap_eV": 1.523, "highest_filled_state_shares": {"O": 0.93, "Si": 0.0, "Hf": 0.04, "Zr": 0.03, "Ce": 0.0}, "lowest_empty_state_shares": {"O": 0.03, "Si": 0.0, "Hf": 0.0, "Zr": 0.0, "Ce": 0.96}, "threshold_shift_V": -0.282, "largest_force_left_eV_per_angstrom": 0.068, "dopants": {"Ce": {"effective_coordination_number": 4.53, "oxygen_bond_angstrom": 2.199, "share_of_its_oxygens_on_Si": 0.55, "share_of_its_oxygens_on_Hf": 0.27}, "Zr": {"effective_coordination_number": 5.44, "oxygen_bond_angstrom": 2.091, "share_of_its_oxygens_on_Si": 0.23, "share_of_its_oxygens_on_Hf": 0.62}}, "Si_O_Si_bridges": 41, "oxygens_on_one_Si": 14, "O_O_bonds": 0}, "structure_from_the_learned_potentials": {"cell_angstrom": [10.5, 10.5, 29.0], "elements": "O O O O Si O O Si Si Si O O Si O O O O Si Si O O O O O Si Si O Si O O O O O Si Si Si O Si Si Si Si O O O O O O Si O O O O O O O O O O Si Si Si O O Si O O Si O O O Si O O O O O Hf O O Hf O O O O Hf O O O O O O O Hf O Hf O Hf O O Hf O O Hf Hf Hf Hf O Hf Hf O O Hf O O Hf O O O O O O Hf Hf O Hf O O O O O Hf Hf Hf O O Hf O Hf O O Hf O O O O O O O Zr Zr O O O Zr O Ce Zr Zr O O O O Ce O O O O Zr", "tags": "101101000001100010010001011001010111111110001101100101011110111010010001211112222122122111112211122211121112211212122121211121121212222212211222111111111111111111111111", "positions_angstrom": [[2.361, 6.498, 10.316], [8.428, 9.501, 7.406], [1.202, 2.641, 9.68], [0.033, 7.12, 12.889], [6.46, 1.243, 5.93], [8.237, 7.047, 11.586], [7.334, 5.438, 5.647], [0.918, 10.482, 6.444], [5.293, 10.36, 8.175], [8.407, 6.592, 6.105], [3.147, 2.494, 6.013], [9.059, 4.882, 12.714], [7.291, 8.291, 11.21], [2.041, 4.934, 5.983], [6.105, 4.55, 7.896], [6.341, 0.931, 7.522], [5.141, 0.125, 9.76], [0.314, 2.493, 8.257], [7.405, 8.448, 8.102], [1.838, 10.042, 10.004], [0.814, 1.424, 7.166], [8.409, 8.034, 5.275], [5.873, 8.886, 7.713], [4.759, 5.348, 10.012], [0.693, 5.272, 6.851], [4.519, 8.066, 12.256], [3.508, 9.211, 11.735], [3.574, 0.929, 6.058], [9.287, 2.164, 8.65], [5.241, 2.759, 9.712], [3.861, 0.274, 7.534], [1.192, 9.964, 12.675], [2.281, 0.068, 5.546], [0.552, 9.491, 9.231], [9.626, 0.842, 18.812], [9.57, 6.232, 11.948], [5.059, 8.65, 13.686], [0.89, 6.545, 9.648], [8.967, 1.256, 9.96], [1.664, 3.653, 14.044], [2.292, 10.274, 11.538], [7.872, 6.982, 7.597], [10.147, 10.115, 5.495], [5.003, 0.852, 5.26], [7.422, 9.534, 12.224], [0.219, 8.002, 9.716], [0.218, 3.897, 7.516], [5.891, 1.435, 10.414], [2.7, 1.379, 11.509], [9.927, 5.966, 6.08], [1.153, 6.205, 8.078], [5.726, 7.86, 11.22], [7.592, 0.254, 5.269], [0.611, 0.751, 19.506], [3.555, 4.084, 8.024], [7.396, 1.154, 9.937], [3.926, 6.5, 12.335], [5.899, 1.499, 12.009], [1.965, 2.775, 11.133], [6.264, 4.364, 6.265], [3.498, 5.589, 11.001], [9.804, 10.4, 9.691], [10.376, 5.684, 10.596], [4.898, 4.13, 8.937], [9.376, 1.894, 11.399], [6.743, 2.852, 5.815], [3.355, 4.049, 6.398], [1.1, 3.149, 12.526], [0.94, 9.397, 7.648], [4.732, 4.597, 5.709], [8.635, 9.6, 5.797], [7.608, 8.621, 9.668], [4.516, 9.414, 21.925], [4.2, 4.284, 16.174], [9.466, 1.355, 14.8], [6.306, 2.294, 14.75], [9.645, 4.199, 18.205], [7.285, 0.668, 23.684], [1.987, 9.412, 21.718], [0.745, 2.414, 23.307], [7.284, 7.67, 23.696], [2.612, 7.851, 14.415], [7.284, 4.163, 23.691], [4.841, 4.168, 23.733], [3.953, 6.098, 14.99], [4.841, 7.662, 23.736], [4.52, 2.416, 21.92], [8.39, 6.84, 15.779], [8.326, 7.577, 20.18], [5.798, 4.222, 19.782], [3.322, 2.446, 18.111], [6.055, 0.774, 19.879], [5.99, 2.415, 23.313], [9.763, 9.414, 21.928], [4.369, 4.275, 18.278], [5.788, 5.879, 17.806], [6.943, 2.582, 19.658], [4.843, 0.667, 23.736], [7.236, 5.923, 21.735], [5.988, 9.414, 23.317], [2.512, 4.982, 14.071], [3.15, 5.956, 18.17], [4.523, 0.662, 18.543], [0.739, 5.915, 23.309], [1.832, 2.572, 19.495], [1.801, 9.413, 19.631], [9.828, 0.453, 17.253], [3.402, 7.665, 22.204], [5.984, 5.916, 23.317], [8.647, 0.249, 19.983], [5.881, 2.425, 17.821], [8.649, 7.666, 22.218], [1.773, 10.365, 15.459], [7.234, 9.416, 21.731], [7.075, 5.971, 19.645], [4.519, 5.917, 21.916], [10.097, 4.168, 23.738], [8.34, 5.844, 18.079], [2.038, 7.668, 23.683], [8.712, 2.223, 18.583], [9.765, 5.918, 21.923], [0.808, 8.51, 14.053], [7.164, 9.224, 19.561], [3.12, 0.715, 20.076], [3.405, 4.166, 22.201], [0.592, 7.942, 19.09], [5.814, 5.76, 14.673], [1.991, 2.417, 21.718], [5.806, 7.564, 19.824], [2.038, 4.162, 23.676], [1.587, 6.043, 19.436], [3.406, 0.665, 22.202], [8.652, 4.167, 22.216], [10.098, 0.666, 23.736], [9.767, 2.418, 21.924], [0.743, 9.412, 23.308], [3.026, 7.721, 20.052], [8.655, 0.666, 22.213], [2.038, 0.663, 23.672], [3.114, 4.168, 20.006], [9.565, 7.541, 17.304], [1.988, 5.921, 21.723], [10.096, 7.663, 23.74], [7.24, 2.421, 21.73], [0.343, 5.794, 17.782], [8.373, 4.215, 20.034], [4.27, 0.553, 14.115], [2.451, 2.44, 14.826], [4.407, 7.739, 18.34], [6.156, 0.062, 13.441], [3.074, 9.484, 18.104], [4.29, 7.716, 16.275], [5.611, 9.442, 18.211], [7.164, 5.482, 16.173], [7.105, 10.324, 15.189], [7.692, 1.409, 16.274], [3.614, 9.524, 15.325], [0.661, 1.534, 15.908], [0.675, 2.733, 17.625], [0.054, 8.34, 15.84], [0.581, 4.198, 19.749], [8.289, 8.911, 17.964], [9.208, 2.908, 13.218], [2.965, 4.059, 11.199], [4.44, 0.594, 16.518], [8.31, 3.764, 16.451], [0.259, 3.52, 14.836], [4.437, 2.272, 15.461]]}, "structure_after_r2SCAN": {"cell_angstrom": [10.5, 10.5, 29.0], "elements": "O O O O Si O O Si Si Si O O Si O O O O Si Si O O O O O Si Si O Si O O O O O Si Si Si O Si Si Si Si O O O O O O Si O O O O O O O O O O Si Si Si O O Si O O Si O O O Si O O O O O Hf O O Hf O O O O Hf O O O O O O O Hf O Hf O Hf O O Hf O O Hf Hf Hf Hf O Hf Hf O O Hf O O Hf O O O O O O Hf Hf O Hf O O O O O Hf Hf Hf O O Hf O Hf O O Hf O O O O O O O Zr Zr O O O Zr O Ce Zr Zr O O O O Ce O O O O Zr", "tags": "101101000001100010010001011001010111111110001101100101011110111010010001211112222122122111112211122211121112211212122121211121121212222212211222111111111111111111111111", "positions_angstrom": [[2.261, 6.362, 10.395], [8.428, 9.501, 7.406], [1.207, 2.569, 9.663], [-0.048, 6.931, 12.783], [6.46, 1.243, 5.93], [8.134, 6.898, 11.54], [7.334, 5.438, 5.647], [0.918, 10.482, 6.444], [5.293, 10.36, 8.175], [8.407, 6.592, 6.105], [3.147, 2.494, 6.013], [8.976, 4.706, 12.614], [7.226, 8.166, 11.165], [2.041, 4.934, 5.983], [6.105, 4.55, 7.896], [6.341, 0.931, 7.522], [5.121, 0.109, 9.76], [0.314, 2.493, 8.257], [7.405, 8.448, 8.102], [1.864, 9.956, 9.967], [0.814, 1.424, 7.166], [8.409, 8.034, 5.275], [5.873, 8.886, 7.713], [4.698, 5.31, 10.026], [0.693, 5.272, 6.851], [4.477, 7.894, 12.198], [3.492, 9.061, 11.694], [3.574, 0.929, 6.058], [9.287, 2.164, 8.65], [5.256, 2.754, 9.703], [3.861, 0.274, 7.534], [1.138, 9.777, 12.588], [2.281, 0.068, 5.546], [0.55, 9.444, 9.22], [9.523, 0.369, 18.604], [9.469, 6.065, 11.852], [5.016, 8.407, 13.642], [0.83, 6.487, 9.641], [8.956, 1.206, 9.914], [1.549, 3.382, 13.988], [2.276, 10.14, 11.513], [7.872, 6.982, 7.597], [10.147, 10.115, 5.495], [5.003, 0.852, 5.26], [7.336, 9.419, 12.161], [0.206, 7.962, 9.728], [0.218, 3.897, 7.516], [5.892, 1.415, 10.383], [2.68, 1.247, 11.515], [9.927, 5.966, 6.08], [1.153, 6.205, 8.078], [5.663, 7.716, 11.141], [7.592, 0.254, 5.269], [0.506, 0.28, 19.286], [3.555, 4.084, 8.024], [7.384, 1.102, 9.895], [3.905, 6.311, 12.352], [5.904, 1.458, 11.979], [1.938, 2.632, 11.118], [6.264, 4.364, 6.265], [3.422, 5.44, 11.003], [9.812, 10.366, 9.667], [10.255, 5.586, 10.473], [4.898, 4.13, 8.937], [9.331, 1.813, 11.372], [6.743, 2.852, 5.815], [3.355, 4.049, 6.398], [1.004, 2.97, 12.461], [0.94, 9.397, 7.648], [4.732, 4.597, 5.709], [8.635, 9.6, 5.797], [7.609, 8.584, 9.667], [4.386, 8.934, 21.7], [4.204, 3.893, 15.949], [9.384, 1.016, 14.6], [6.225, 1.815, 14.607], [9.551, 3.753, 18.01], [7.155, 0.188, 23.459], [1.857, 8.932, 21.493], [0.615, 1.934, 23.082], [7.155, 7.19, 23.471], [2.524, 7.586, 14.228], [7.155, 3.683, 23.465], [4.712, 3.688, 23.508], [3.941, 5.79, 14.709], [4.712, 7.182, 23.51], [4.39, 1.936, 21.694], [8.342, 6.4, 15.579], [8.217, 7.1, 19.946], [5.68, 3.759, 19.574], [3.247, 1.997, 17.845], [5.959, 0.314, 19.658], [5.86, 1.935, 23.088], [9.634, 8.934, 21.702], [4.28, 3.846, 18.054], [5.689, 5.45, 17.613], [6.841, 2.131, 19.441], [4.713, 0.187, 23.51], [7.106, 5.443, 21.51], [5.859, 8.934, 23.091], [2.382, 4.715, 14.022], [3.042, 5.497, 17.95], [4.431, 0.186, 18.345], [0.61, 5.435, 23.084], [1.74, 2.11, 19.261], [1.701, 8.937, 19.402], [9.734, 0.038, 17.03], [3.272, 7.184, 21.979], [5.854, 5.435, 23.091], [8.537, -0.21, 19.77], [5.816, 1.978, 17.612], [8.519, 7.186, 21.993], [1.686, 10.008, 15.299], [7.105, 8.936, 21.506], [6.96, 5.509, 19.429], [4.389, 5.436, 21.691], [9.967, 3.688, 23.512], [8.238, 5.374, 17.869], [1.908, 7.188, 23.457], [8.625, 1.762, 18.386], [9.635, 5.438, 21.698], [0.738, 8.294, 13.956], [7.056, 8.758, 19.343], [3.004, 0.258, 19.844], [3.275, 3.686, 21.976], [0.484, 7.481, 18.887], [5.796, 5.356, 14.445], [1.862, 1.937, 21.493], [5.693, 7.102, 19.622], [1.908, 3.681, 23.45], [1.494, 5.567, 19.227], [3.277, 0.185, 21.976], [8.523, 3.687, 21.991], [9.968, 0.186, 23.511], [9.638, 1.938, 21.698], [0.614, 8.932, 23.083], [2.912, 7.25, 19.829], [8.525, 0.186, 21.988], [1.908, 0.182, 23.447], [2.995, 3.707, 19.769], [9.48, 7.106, 17.125], [1.859, 5.441, 21.498], [9.966, 7.183, 23.515], [7.11, 1.94, 21.504], [0.244, 5.336, 17.594], [8.256, 3.751, 19.814], [4.112, 0.27, 13.951], [2.333, 2.135, 14.711], [4.312, 7.268, 18.13], [6.051, -0.072, 13.34], [2.985, 9.021, 17.875], [4.218, 7.285, 16.071], [5.517, 8.973, 17.998], [7.091, 5.061, 15.968], [7.052, 9.9, 15.021], [7.624, 0.938, 16.132], [3.564, 9.154, 15.173], [0.571, 1.155, 15.712], [0.594, 2.291, 17.444], [0.01, 7.962, 15.744], [0.468, 3.724, 19.55], [8.208, 8.509, 17.761], [9.064, 2.744, 13.198], [2.951, 3.906, 11.218], [4.415, 0.165, 16.336], [8.217, 3.312, 16.202], [0.144, 3.237, 14.78], [4.326, 1.895, 15.344]]}, "run_times": ["melt and quench of 2 cells with the learned potential PET-MAD, 64 runs (168 atoms): 2,177 to 7,781 s each on 4 vCPUs (AMD EPYC, Intel Xeon).", "r²SCAN relaxation, 128 runs (168 atoms): 385 to 3,536 s each on 16 vCPUs (AMD EPYC, Intel Xeon).", "HSE06 single point, 4 runs (168 atoms): 550 to 2,776 s each on 16 vCPUs (AMD EPYC, Intel Xeon)."]}